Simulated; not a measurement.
{"formula": "Eu5Re2O12", "space_group": "C2/m", "property": "magnetic ground state among collinear orders", "method": {"name": "r²SCAN", "program": "dft", "known_error": "On compounds whose moments are Eu's in our tests, it told rightly whether a magnet has a net moment or is an antiferromagnet in 40 of 65, gave a net moment to 25 of the 51 antiferromagnets, and gave moments to all 6 that have no magnetic order. Its competing phases and elements may have used any of our builds. Put on one zero, their energies agreed within 0.13 meV per atom in nine of ten, but about one magnetic run in fifty ended in another state."}, "notes": ["The moments are spins alone, and a site's is that within a sphere whose radius is about 0.4 of its atom's shortest bond.", "A label such as Eu1 counts that element's sites, in the structure's order.", "The values with spin–orbit coupling rest on a further run, with no atom moved and the spins started along c. All the others leave it out.", "The polarisation is averaged over about 0.1 eV.", "r²SCAN can make the volume of a compound of divalent Eu 5% too small. It also binds trivalent Eu too weakly, by about 0.6 eV for each Eu atom beyond its usual error, in our test against measurement.", "r²SCAN can choose the wrong magnetic order in a metal."], "caution": "Some of these results are doubtful; see the notes after them.", "values": {"magnetic_order": "ferromagnetic", "kind_of_order_is_decided_in_this_method": true, "net_moment_μB_per_formula_unit": 33.0, "magnetisation_T": 1.42, "site_moments_μB": {"Eu1": 6.18, "Eu2": 6.14, "Eu3": 6.2, "Re": 0.29, "O1": 0.04, "O3": -0.09}, "spin_polarisation_at_fermi_level_percent": 100, "whole_band_gap_of_the_insulating_spin_eV": 2.06, "with_spin_orbit": {"sizes_of_spin_moments_μB": {"Eu": 6.14, "Re": 0.28}, "net_spin_moment_μB_per_formula_unit": 32.81}, "without_it_on_the_same_k_points": {"sizes_of_spin_moments_μB": {"Eu": 6.17, "Re": 0.29}, "net_spin_moment_μB_per_formula_unit": 33.0}, "list_of_orders": [{"order": "parallel spins", "energy_meV_per_magnetic_atom": 0}, {"order": "spins opposed in all of the Eu2–Eu3 pairs at 3.60 Å, all of the Eu2–Eu2 pairs at 3.60 Å, none of the Eu1–Eu2 pairs at 3.70 Å and all of the Eu2–Eu3 pairs at 4.57 Å", "energy_meV_per_magnetic_atom": 8.6}, {"order": "spins opposed in none of the Eu2–Eu3 pairs at 3.60 Å, none of the Eu2–Eu2 pairs at 3.60 Å, all of the Eu1–Eu2 pairs at 3.70 Å and none of the Eu2–Eu3 pairs at 4.57 Å", "energy_meV_per_magnetic_atom": 10.2}]}, "structure": {"cell": {"a": 12.701, "b": 5.738, "c": 7.794, "beta": 108.04}, "sites": [["Eu", "2a", 0, 0, 0], ["Eu", "4i", 0.3061, 0, 0.1372], ["Eu", "4i", 0.3154, 0, 0.6807], ["Re", "4h", 0, 0.2197, 0.5], ["O", "4i", 0.0018, 0, 0.6949], ["O", "4i", 0.4985, 0, 0.3349], ["O", "8j", 0.1554, 0.2513, 0.0772], ["O", "8j", 0.1545, 0.2485, 0.5745]], "relaxed_in": "r²SCAN", "starting_structure": "a guess, made by putting other elements into another crystal's structure, and relaxing or resizing it with learned potentials"}, "ground_state": {"method": "r²SCAN", "program": "dft", "energy_above_hull_meV_per_atom": 0}, "notes_on_the_results": {"notes": ["By their coarse meshes of k-points, the list's energies can be several meV off.", "Its Eu has a moment of about 6 μB, which marks it as trivalent, or nearly so. The real trivalent ion has no moment in its ground state, since its orbital moment, which is left out here, cancels its spin. r²SCAN also puts its one empty majority-spin 4f level at or just above the Fermi level, which closes any real gap or makes it far too narrow.", "The pairs that O bridges at over 140° are Eu–O–Eu at 4.57 Å (141°).", "This is the lowest state found from 37 collinear starts. The list's distances and energies, per Eu, are from rougher runs with fewer k-points, on the structure relaxed from parallel spins. With the two compared states relaxed and with the full k-points, the best other state lies 8.0 meV per Eu higher. The list leaves out further states, from +11.1 up.", "It is a half-metal, with its gap in the minority spin. r²SCAN puts europium's filled 4f states too high, which often closes a gap, and then makes its magnetic order and spin polarisation unreliable. In that functional the crystal's electrons nearly fill whole bands, so the real one may well be a semiconductor."]}}